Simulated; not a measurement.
{"formula": "Rb3InBi2", "space_group": "Ibam", "property": "refractive index and optical absorption", "method": {"name": "r²SCAN with spin–orbit coupling, by independent particles, with the shift that would give HSE06's gap without the coupling, and without excitons, local fields or phonons", "program": "dft"}, "notes": ["Optical spectrum by independent particles, in the DFT code with r²SCAN and spin–orbit coupling, on the structure that r²SCAN+rVV10 relaxed, without excitons, local fields or phonons. Each transition is smeared by 0.1 eV, which limits how well an onset is placed.", "The remaining notes are on the crystal's structure and ground state.", "The ground state's two gaps alone don't show whether spin–orbit coupling has inverted the bands.", "Without spin–orbit coupling, the gap in r²SCAN+rVV10 of a compound of Pb, Bi or Po can be far wider than the real one, as it is in PbTe and Bi₂Te₃.", "With spin–orbit coupling a gap in r²SCAN+rVV10 is usually too narrow, unless the bands are inverted, so it needn't be nearer the real one than the gap without."], "caution": "Some of these results are doubtful; see the notes after them.", "values": {"refractive_index_at_589_nm": null, "onset_of_direct_absorption_at_1_per_μm_eV": null}, "structure": {"cell": {"a": 8.781, "b": 15.905, "c": 7.687}, "sites": [["Rb", "4a", 0, 0, 0.25], ["Rb", "8j", 0.2049, 0.3278, 0], ["In", "4b", 0.5, 0, 0.25], ["Bi", "8j", 0.191, 0.5994, 0]], "relaxed_in": "r²SCAN+rVV10", "starting_structure": "a calculated one from the Alexandria database"}, "ground_state": {"method": "r²SCAN+rVV10", "program": "dft", "energy_above_hull_meV_per_atom": 0, "magnetic_order": "none"}, "notes_on_the_results": {"notes": ["Since the unshifted direct gap with the coupling is so narrow, none of the figures in these notes is given as a value.", "Every transition is moved up by 0.17 eV, which without the coupling would make the least direct gap 0.66 eV, as in HSE06. The coupling narrows r²SCAN's least direct gap by 0.36 eV, to 0.12 eV, which the shift makes 0.29 eV. It narrows r²SCAN's band gap by 0.34 eV, and the same change turns the 0.63 eV in HSE06 into 0.28 eV.", "Averaged over polarisations, absorption reaches 1 per μm (10⁴ cm⁻¹) at 0.29 eV, which is 0.01 eV above the band gap of 0.28 eV, and 10 per μm at 1.18 eV. At 589 nm (2.10 eV) it is 24 per μm.", "All polarisations reach 1 per μm together, at 0.29 eV.", "Up to 7 eV, the mean ε₂, smoothed by 0.1 eV, has a peak of 11 at 2.9 eV.", "With the ions held, the mean permittivity is 13.96 in the static limit, for a long-wave index of 3.74 and a birefringence of 0.346. At 589 nm the mean refractive index is 2.84 (2.78 along a, 2.59 along b and 3.13 along c), with a birefringence of 0.539. That photon's energy lies above the direct gap, so the index there is the real part of a complex one, and can change fast with the wavelength. The mean index rises by 0.1568 from 656 to 486 nm, for an Abbe number of 11.7, which doesn't count, since the crystal absorbs at or near those wavelengths.", "Sunlight (AM1.5G) offers 69.0 mA/cm² above the band gap of 0.28 eV, of which a film 500 nm thick on a mirror, with no reflection at its front, absorbs 67.7. With only the radiative loss of a perfect absorber with that gap, the film's efficiency would be 4.2%.", "Without the coupling, by the same functional and shift, absorption would reach 1 per μm at 0.84 eV, which is 0.21 eV above its band gap of 0.63 eV; the spread between polarisations would be 0.15 eV; at 589 nm the absorption would be 19 per μm and the index 3.18; the film's efficiency would be 18.3%.", "The shift exceeds the unshifted direct gap with the coupling, so the strength of the absorption near the edge is uncertain. With the coupling the unshifted direct gap is under 0.15 eV. In this sum one k-point at so narrow a gap stands for its whole cell of the mesh, or is missed, so the absorption near the edge and the permittivity can be out several times over."], "on_the_method": {"known_error": "Our tests don't cover a spectrum that fails its checks."}}, "run_times": {"this_property": ["r²SCAN single point, 2 runs (12 atoms): 7 s (16 k-points) and 14 s (75 k-points) on 4 vCPUs (AMD EPYC).", "r²SCAN single point with band energies (12 atoms, 48 k-points, bands at 67 k-points): 11 s on 16 vCPUs (AMD EPYC).", "r²SCAN single point with band energies (12 atoms, 48 k-points, bands at 13 k-points): 15 s on 4 vCPUs (AMD EPYC).", "HSE06 single point with band energies (12 atoms, 32 k-points, bands at 5 k-points): 21 s on 32 vCPUs (AMD EPYC).", "r²SCAN+SOC single point with band energies (12 atoms, 32 k-points, with a search for the band edges over many further k-points): 20 s on 16 vCPUs (AMD EPYC).", "r²SCAN+SOC ground state and band symmetries (12 atoms, 4×4×4 k-mesh): 86 s on 16 vCPUs (AMD EPYC).", "r²SCAN+SOC single point with independent-particle optics (12 atoms, 135 k-points, 1,080-point k-mesh for the optics, 316 bands): 11 min on 16 vCPUs (AMD EPYC).", "r²SCAN single point with independent-particle optics (12 atoms, 135 k-points, 1,080-point k-mesh for the optics, 158 bands): 56 s on 16 vCPUs (AMD EPYC).", "r²SCAN single point with independent-particle optics (12 atoms, 72 k-points, 36-point k-mesh for the optics, 158 bands, k·p interpolation between the k-points): 2.0 min on 4 vCPUs (Intel Xeon).", "Together these used 4.0 vCPU-hours."]}}